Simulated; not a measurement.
{"material": "amorphous SiO₂/largely crystalline HfO₂ with an oxide layer of 50% V and 50% W", "family": "dipole layers between amorphous silica and largely crystalline hafnia", "design": {"dopant": "V", "codopant": "W", "share": 50}, "added_cations_1e14_per_cm2": {"V": 3.63, "W": 3.63}, "method": "Learned potentials made this structure. NEP89 quenched the two films, and PET-MAD relaxed them, and then, with every mass set to 25 u, melted the middle of the stack at 5000 K, held it at 3200 K for 4.5 ps, cooled it to 1400 K in 9 ps and then to 100 K, and relaxed it. r²SCAN at 500 eV (PAW, Γ point, dipole correction) then relaxed it for up to 12 steps, towards 0.12 eV/Å. Atoms tagged 0 stayed where the potentials put them, and those tagged 2 moved as one body. The undoped stacks' and crystalline oxides' values were calculated beforehand in the DFT code, with the same PAW files. A threshold shift is the vacuum step of a blank, which is the same stack with a layer of HfO₂, less this stack's. Each film's order is measured by the strongest Bragg peak of its outermost 12 cations, which is 1 in a perfect crystal. With only that many atoms, even a glass has a sizeable peak by chance. They are mostly atoms that are held during the melt, so either film can be less ordered nearer the layer. A cell counts only if a chain of bonds to oxygen joins the silica to the hafnia. By our own rule, a bond is within 1.25 times the sum of two covalent radii, or 3.1 Å for Ag, Cd, Hg, Tl, Pb, Bi and Po. This test wasn't applied to the blank's cells, or to those of the check against measurements.", "check_against_measurements": "This method missed its check: for six elements, differences between mean shifts were 0.32 V off, where 0.25 was allowed and predicting no change gives 0.44. That supports a large change's direction, and not its size. The other quantities are unchecked. No measured shift was compared for V. No measured shift was compared for W.", "limits": "There is no silicon channel, gate metal or fixed charge, and the layer was put at the interface by hand. The potentials have no explicit long-range electrostatics. PET-MAD's energies favour large dipoles more than r²SCAN's do, so it probably exaggerates differences between layers. The slab's free faces can set its gap. The melt's height is fixed by an assumed volume for each oxide, which the added thickness mostly repeats.", "zero_of_the_shifts": "The blank only adds HfO₂ to HfO₂, which should shift nothing, yet its vacuum step lies 0.26 ± 0.05 V from that of the stack with no layer, for an unknown cause. So the zero of these shifts is unsure by about that much, and those from the blank were mostly more negative than the measured ones. This layer's mean shift is negative from the blank and positive from the stack with no layer, so the calculation doesn't show which way it moves a threshold.", "threshold_shift_of_all_cells_V": {"mean": -0.227, "standard_error": 0.069, "cells": 107, "mean_from_the_stack_with_no_layer": 0.031}, "r2SCAN": {"vacuum_step_hafnia_less_silica_eV": -1.304, "slab_gap_eV": 2.268, "highest_filled_state_shares": {"Si": 0.0, "O": 0.96, "Hf": 0.02, "W": 0.01, "V": 0.0}, "lowest_empty_state_shares": {"Si": 0.0, "O": 0.21, "Hf": 0.0, "W": 0.05, "V": 0.74}, "threshold_shift_V": 0.343, "largest_force_left_eV_per_angstrom": 1.208, "dopants": {"V": {"effective_coordination_number": 3.88, "oxygen_bond_angstrom": 1.739, "share_of_its_oxygens_on_Si": 0.13, "share_of_its_oxygens_on_Hf": 0.47}, "W": {"effective_coordination_number": 4.82, "oxygen_bond_angstrom": 1.861, "share_of_its_oxygens_on_Si": 0.17, "share_of_its_oxygens_on_Hf": 0.44}}, "strongest_Bragg_peak_of_the_outermost": {"Hf": 1.0, "Si": 0.7}, "fewest_bonds_to_cut_to_part_the_films": 6, "Si_O_Si_bridges": 45, "oxygens_on_one_Si": 6, "O_O_bonds": 0}, "structure_from_the_learned_potentials": {"cell_angstrom": [10.5, 10.5, 30.0], "elements": "Si O Si O O Si Si O Si O O O O Si O Si O O O O Si O Si O O Si Si Si O O O O Si O O Si O O O Si O O O Si O Si O O O O O O O Si Si O O O O O O O Si Si Si O Si O O Si O O Hf Hf Hf Hf Hf O O O Hf Hf O Hf Hf O O O O O O Hf O O O O O O Hf Hf O Hf O O O O O O Hf O O O Hf O Hf O Hf Hf O O O O O Hf O Hf O O O O O Hf Hf O Hf Hf O O O O O O O O O W O O V O O O O O O O O V W O V O O O O O O O O O V W O W", "tags": "111100101001000000000101111000010101001010100010101100110001111111110011222122222111221121121212111112121112121222121121221212121221122121112122111111111111111111111111111111", "positions_angstrom": [[6.993, 4.723, 8.868], [2.633, 3.32, 13.97], [1.716, 2.562, 10.155], [4.638, 5.334, 16.516], [0.617, 8.298, 5.53], [5.634, 7.336, 8.21], [3.558, 4.245, 12.95], [6.863, 6.361, 8.66], [8.31, 8.656, 12.757], [8.092, 10.269, 7.606], [0.619, 5.64, 5.666], [4.783, 8.067, 9.423], [3.835, 1.949, 5.04], [0.667, 4.243, 6.496], [4.625, 6.351, 7.384], [8.202, 0.136, 6.012], [4.425, 3.103, 7.281], [7.179, 9.641, 5.2], [0.771, 4.534, 8.094], [8.822, 2.155, 8.24], [4.677, 1.736, 8.119], [5.522, 4.31, 9.44], [8.435, 2.931, 6.873], [2.282, 9.309, 9.516], [4.495, 4.811, 14.113], [2.092, 6.582, 11.488], [4.322, 3.508, 10.164], [1.352, 7.004, 6.126], [7.817, 1.752, 5.889], [5.42, 7.312, 5.038], [9.778, 3.491, 6.173], [10.486, 0.067, 10.241], [3.579, 0.453, 5.682], [9.059, 2.143, 11.587], [2.006, 3.444, 6.063], [3.615, 8.794, 10.304], [9.753, 10.49, 5.531], [1.272, 7.04, 7.759], [3.164, 7.784, 11.498], [5.799, 8.831, 5.604], [4.067, 10.164, 11.061], [2.869, 7.014, 5.577], [2.754, 3.774, 9.83], [7.788, 0.97, 8.654], [6.238, 1.427, 8.443], [0.658, 9.84, 6.028], [8.094, 4.113, 9.911], [2.009, 0.063, 5.473], [9.968, 6.305, 9.672], [0.725, 9.852, 7.636], [7.912, 0.402, 10.134], [8.997, 10.075, 12.353], [3.978, 0.544, 7.26], [3.627, 3.347, 5.885], [9.721, 6.45, 11.299], [1.669, 1.449, 8.957], [5.976, 8.555, 7.197], [4.214, 4.76, 5.286], [7.401, 4.099, 7.396], [0.6, 7.031, 11.944], [8.545, 7.518, 11.602], [4.304, 1.956, 9.675], [9.314, 3.614, 10.908], [0.856, 5.967, 8.881], [9.186, 0.571, 11.114], [2.544, 5.348, 12.38], [1.157, 10.402, 9.095], [9.43, 4.936, 11.867], [4.566, 9.791, 5.122], [4.319, 6.324, 5.782], [0.308, 3.338, 10.33], [2.036, 6.138, 9.942], [6.93, 4.371, 23.43], [9.517, 2.618, 24.529], [4.267, 9.62, 24.521], [7.776, 0.739, 19.11], [9.52, 9.617, 24.526], [8.37, 0.871, 24.954], [5.521, 6.119, 22.946], [2.799, 6.12, 23.141], [1.683, 4.371, 23.432], [5.306, 6.174, 20.808], [1.52, 4.459, 21.266], [0.161, 2.824, 20.838], [9.516, 6.116, 24.528], [5.561, 4.374, 24.905], [1.451, 2.708, 19.316], [1.207, 0.873, 21.185], [0.311, 7.873, 24.895], [2.132, 5.581, 15.562], [1.666, 0.918, 16.861], [1.684, 7.871, 23.425], [9.47, 4.287, 17.975], [8.369, 4.371, 24.956], [3.928, 2.61, 19.225], [0.31, 4.366, 24.902], [8.937, 9.994, 20.236], [9.479, 7.776, 21.166], [8.657, 8.045, 16.104], [2.917, 4.327, 19.574], [1.352, 5.615, 18.905], [6.932, 7.866, 23.426], [1.471, 7.866, 21.257], [2.796, 2.623, 23.145], [6.622, 2.431, 19.325], [9.575, 6.68, 19.043], [10.393, 9.301, 16.321], [0.272, 2.613, 22.946], [7.906, 4.023, 19.538], [8.051, 6.117, 23.135], [8.886, 8.141, 14.142], [5.518, 2.629, 22.945], [6.934, 0.871, 23.427], [2.796, 9.621, 23.133], [8.023, 8.074, 19.768], [5.56, 0.872, 24.894], [5.304, 2.512, 20.834], [0.246, 9.467, 20.877], [8.37, 7.864, 24.954], [9.504, 4.584, 20.789], [8.046, 2.622, 23.14], [3.12, 7.874, 24.952], [4.466, 9.828, 15.856], [4.267, 2.622, 24.531], [6.907, 6.282, 19.384], [1.681, 0.87, 23.427], [4.202, 7.825, 20.765], [3.12, 0.869, 24.952], [6.429, 9.57, 19.399], [0.269, 9.622, 22.941], [5.561, 7.871, 24.898], [2.632, 1.007, 19.378], [5.14, 9.541, 20.93], [3.12, 4.374, 24.962], [4.269, 6.121, 24.531], [0.274, 6.213, 20.799], [5.519, 9.616, 22.938], [3.931, 0.729, 20.917], [7.244, 6.55, 16.457], [4.149, 4.372, 21.147], [0.276, 6.116, 22.948], [6.699, 4.272, 21.201], [0.31, 0.866, 24.9], [8.043, 9.618, 23.144], [2.236, 1.738, 11.5], [5.443, 8.867, 14.35], [8.305, 8.773, 17.929], [6.687, 8.924, 12.947], [0.305, 10.484, 17.41], [0.382, 2.494, 15.177], [2.868, 3.116, 16.431], [8.99, 2.261, 19.953], [6.672, 7.897, 21.36], [4.446, 5.609, 18.989], [1.071, 9.961, 18.99], [4.49, 3.716, 11.745], [6.566, 0.56, 17.405], [1.878, 2.051, 15.27], [5.962, 5.918, 17.555], [9.434, 0.873, 17.766], [10.345, 5.69, 17.862], [2.182, 0.763, 14.011], [6.562, 0.856, 21.316], [5.046, 7.25, 14.544], [4.028, 10.233, 18.443], [4.714, 1.544, 13.055], [5.399, 7.858, 17.71], [6.785, 9.087, 15.686], [3.958, 9.498, 13.438], [6.804, 4.365, 17.807], [3.343, 4.567, 15.512], [3.395, 0.61, 12.577], [10.067, 6.529, 16.436], [5.422, 9.668, 17.39]]}, "structure_after_r2SCAN": {"cell_angstrom": [10.5, 10.5, 30.0], "elements": "Si O Si O O Si Si O Si O O O O Si O Si O O O O Si O Si O O Si Si Si O O O O Si O O Si O O O Si O O O Si O Si O O O O O O O Si Si O O O O O O O Si Si Si O Si O O Si O O Hf Hf Hf Hf Hf O O O Hf Hf O Hf Hf O O O O O O Hf O O O O O O Hf Hf O Hf O O O O O O Hf O O O Hf O Hf O Hf Hf O O O O O Hf O Hf O O O O O Hf Hf O Hf Hf O O O O O O O O O W O O V O O O O O O O O V W O V O O O O O O O O O V W O W", "tags": "111100101001000000000101111000010101001010100010101100110001111111110011222122222111221121121212111112121112121222121121221212121221122121112122111111111111111111111111111111", "positions_angstrom": [[7.032, 4.728, 8.87], [3.192, 3.497, 14.188], [1.804, 2.541, 10.215], [5.703, 4.97, 16.479], [0.617, 8.298, 5.53], [5.634, 7.336, 8.21], [3.797, 4.484, 13.02], [6.863, 6.361, 8.66], [8.572, 8.628, 12.891], [8.092, 10.269, 7.606], [0.619, 5.64, 5.666], [4.785, 8.05, 9.432], [3.835, 1.949, 5.04], [0.667, 4.243, 6.496], [4.625, 6.351, 7.384], [8.202, 0.136, 6.012], [4.425, 3.103, 7.281], [7.179, 9.641, 5.2], [0.771, 4.534, 8.094], [8.822, 2.155, 8.24], [4.677, 1.736, 8.119], [5.571, 4.296, 9.424], [8.435, 2.931, 6.873], [2.336, 9.352, 9.558], [4.765, 5.253, 14.051], [2.141, 6.581, 11.516], [4.379, 3.536, 10.194], [1.352, 7.004, 6.126], [7.817, 1.752, 5.889], [5.42, 7.312, 5.038], [9.778, 3.491, 6.173], [10.502, 0.056, 10.219], [3.579, 0.453, 5.682], [9.068, 2.128, 11.559], [2.006, 3.444, 6.063], [3.65, 8.786, 10.34], [9.753, 10.49, 5.531], [1.272, 7.04, 7.759], [3.189, 7.802, 11.549], [5.799, 8.831, 5.604], [4.2, 10.089, 11.15], [2.869, 7.014, 5.577], [2.806, 3.781, 9.879], [7.788, 0.97, 8.654], [6.238, 1.427, 8.443], [0.658, 9.84, 6.028], [8.165, 4.136, 9.894], [2.009, 0.063, 5.473], [10.017, 6.301, 9.706], [0.725, 9.852, 7.636], [7.925, 0.382, 10.127], [9.075, 10.079, 12.357], [3.978, 0.544, 7.26], [3.627, 3.347, 5.885], [9.777, 6.422, 11.334], [1.719, 1.451, 8.991], [5.976, 8.555, 7.197], [4.214, 4.76, 5.286], [7.401, 4.099, 7.396], [0.654, 7.002, 11.971], [8.63, 7.493, 11.704], [4.347, 1.976, 9.696], [9.365, 3.598, 10.907], [0.894, 5.963, 8.893], [9.205, 0.554, 11.098], [2.592, 5.395, 12.482], [1.186, 10.409, 9.093], [9.484, 4.906, 11.881], [4.566, 9.791, 5.122], [4.319, 6.324, 5.782], [0.381, 3.3, 10.386], [2.078, 6.13, 9.967], [8.152, 4.208, 23.51], [10.74, 2.454, 24.609], [5.489, 9.457, 24.602], [8.889, 0.67, 19.406], [10.742, 9.454, 24.606], [9.593, 0.708, 25.034], [6.743, 5.955, 23.026], [4.022, 5.957, 23.222], [2.906, 4.208, 23.513], [6.528, 5.982, 20.88], [2.727, 4.29, 21.35], [1.37, 2.682, 20.918], [10.739, 5.953, 24.608], [6.784, 4.21, 24.985], [2.659, 2.495, 19.423], [2.418, 0.688, 21.3], [1.533, 7.71, 24.975], [2.946, 5.557, 16.348], [2.517, 0.771, 16.704], [2.906, 7.708, 23.505], [10.743, 4.272, 18.077], [9.592, 4.208, 25.037], [5.121, 2.4, 19.349], [1.532, 4.203, 24.983], [10.152, 9.751, 20.204], [10.676, 7.58, 21.223], [9.561, 7.86, 16.052], [4.075, 4.131, 19.661], [2.569, 5.457, 19.012], [8.155, 7.702, 23.507], [2.676, 7.729, 21.325], [4.019, 2.46, 23.225], [7.787, 2.412, 19.424], [10.916, 6.698, 18.992], [11.292, 9.057, 16.54], [1.494, 2.45, 23.027], [9.091, 3.966, 19.596], [9.274, 5.953, 23.215], [9.506, 8.177, 14.115], [6.74, 2.466, 23.026], [8.156, 0.707, 23.507], [4.019, 9.458, 23.214], [9.199, 7.864, 19.833], [6.782, 0.709, 24.974], [6.488, 2.399, 20.944], [1.444, 9.288, 20.948], [9.593, 7.7, 25.034], [10.725, 4.477, 20.81], [9.268, 2.459, 23.22], [4.342, 7.711, 25.032], [5.424, 9.895, 16.381], [5.49, 2.459, 24.612], [8.132, 6.055, 19.422], [2.903, 0.707, 23.508], [5.396, 7.608, 20.924], [4.342, 0.706, 25.033], [7.644, 9.364, 19.563], [1.491, 9.458, 23.021], [6.783, 7.708, 24.978], [3.911, 0.778, 19.608], [6.258, 9.351, 21.001], [4.342, 4.211, 25.042], [5.491, 5.958, 24.611], [1.507, 6.066, 20.818], [6.742, 9.453, 23.019], [5.145, 0.632, 21.202], [8.114, 6.379, 16.305], [5.348, 4.208, 21.235], [1.498, 5.953, 23.028], [7.923, 4.161, 21.31], [1.533, 0.702, 24.981], [9.265, 9.455, 23.225], [2.394, 1.722, 11.536], [5.793, 8.981, 14.759], [8.982, 8.471, 17.869], [7.011, 8.793, 13.335], [1.352, 10.294, 17.527], [1.058, 2.725, 15.622], [3.756, 3.05, 16.482], [10.169, 2.159, 20.088], [7.892, 7.693, 21.419], [5.648, 5.349, 19.048], [2.279, 9.855, 19.058], [4.597, 3.909, 11.747], [7.802, 0.426, 17.664], [2.507, 2.133, 15.449], [6.999, 5.677, 17.535], [10.531, 0.684, 17.956], [11.616, 5.634, 17.777], [2.552, 0.949, 14.041], [7.834, 0.72, 21.337], [5.202, 7.455, 15.061], [5.354, 9.979, 18.874], [4.999, 1.718, 12.787], [6.488, 7.566, 17.931], [7.519, 8.956, 15.854], [4.485, 9.791, 13.742], [8.024, 4.238, 17.793], [4.112, 4.598, 15.672], [3.681, 0.69, 12.595], [10.927, 6.367, 16.39], [6.84, 9.394, 17.634]]}, "notes_on_the_results": {"note": "This is one small cell. Its step scatters from cell to cell by 0.6 to 1.2 V, depending on the layer, so only the mean of many is a prediction. A state's shares are as the DFT code divides it among the atoms, and another division would give other shares. In 26 of the 107 cells in the mean, cutting 3 bonds or fewer would part the two films. The other 81 have a mean shift of −0.27 ± 0.08 V."}, "run_times": ["melt and quench of 2 cells with the learned potential PET-MAD, 64 runs (174 atoms): 2,150 to 5,982 s each on 4 vCPUs (AMD EPYC, Intel Xeon).", "r²SCAN relaxation, 128 runs (174 atoms): 134 to 1,128 s each on 16 vCPUs (AMD EPYC, Intel Xeon).", "HSE06 single point (174 atoms): 727 s on 16 vCPUs (AMD EPYC)."]}